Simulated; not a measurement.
{"formula": "C13H14Cl2N2Pb", "space_group": "P2_1/m", "property": "surface energy and band edges", "of": {"face": "(0 1 1)", "termination": "Cl, with PbH at 1.66 Å, H at 1.93 Å, C at 2.75 Å, CH at 2.92 Å, H at 3.09 Å, NCl at 3.27 Å, C2N at 3.50 Å and CH at 4.54 Å beneath it as cut"}, "method": {"name": "r²SCAN+rVV10 on a slab, with HSE06 for the band edges that are marked so", "program": "dft", "known_error": "In our tests on ten faces, ionisation energies were on average 0.4 eV off in HSE06 and 0.8 in r²SCAN, and up to 1.1 and 1.7 too low (MgO), and seven faces' affinities 0.3 and 0.4 eV off on average, and up to 0.9 and 1.2; the surface energy is untested."}, "notes": ["The band edges are the crystal's own, and leave out the face's states in the gap.", "Layers, chains or molecules can stay where the learned potential left them, with forces under the limit, so the outer atoms' moves are unsure.", "The cut isn't flat, but goes round some atoms.", "The cut breaks 2.6 N–Pb (2.66 Å) bonds per nm², besides 2.6 H–Cl (2.84 Å) contacts, for the two new faces together.", "The slab is bare and stoichiometric. A learned potential (PET-OMat) chose its cut and starting positions, from which r²SCAN+rVV10 relaxed it, with its middle held. A reconstruction may have been missed.", "The remaining notes are on the crystal's structure and ground state.", "Without spin–orbit coupling, the gap in r²SCAN+rVV10 of a halide of Tl or Pb is typically about 10% too narrow."], "caution": "The crystal's structure or ground state is in some doubt; see the notes after the results.", "structure": {"cell": {"a": 4.168, "b": 15.192, "c": 11.113, "beta": 101.97}, "sites": [["N", "4f", 0.1415, 0.0779, 0.2365], ["H", "2e", 0.0789, 0.25, 0.8318], ["H", "2e", 0.9031, 0.25, 0.672], ["H", "4f", 0.0919, 0.5747, 0.9456], ["H", "4f", 0.1002, 0.5753, 0.4515], ["H", "4f", 0.3861, 0.1702, 0.6299], ["H", "4f", 0.3612, 0.0706, 0.9309], ["H", "4f", 0.3535, 0.0701, 0.4209], ["H", "4f", 0.5637, 0.1695, 0.7892], ["Pb", "2e", 0.2553, 0.25, 0.2272], ["C", "2e", 0.1342, 0.25, 0.7396], ["C", "4f", 0.0521, 0.5387, 0.8595], ["C", "4f", 0.0533, 0.544, 0.3617], ["C", "4f", 0.158, 0.0838, 0.7371], ["C", "4f", 0.2033, 0.0415, 0.8507], ["C", "4f", 0.1953, 0.0362, 0.3448], ["C", "4f", 0.3316, 0.1678, 0.7221], ["Cl", "2e", 0.6672, 0.25, 0.0407], ["Cl", "2e", 0.8634, 0.25, 0.4124]], "relaxed_in": "r²SCAN+rVV10", "starting_structure": "a measured one from the Crystallography Open Database", "slab": {"atoms": 192, "thickness_A": 26.5, "surface_cell": {"a": 4.17, "b": 18.82, "gamma": 97.0}}}, "values": {"surface_energy_J_per_m2": 0.23, "ionisation_energy_eV": 6.35, "electron_affinity_eV": 3.14, "ionisation_energy_hse06_eV": 6.79, "electron_affinity_hse06_eV": 2.74, "gap_at_face_eV": 3.1, "empty_surface_states_below_conduction_bottom_eV": 0.11, "tensile_surface_stress_averaged_over_directions_N_per_m": 0.1, "outer_atoms_move_out_from_slab_middle_A": {"Cl": -0.45}}, "ground_state": {"method": "r²SCAN+rVV10", "program": "dft", "energy_above_hull_meV_per_atom": 153, "magnetic_order": "none"}, "notes_on_the_results": {"notes": ["The values leave out spin–orbit coupling, which takes the crystal's gap from 3.22 to 3.16 eV, and can move both band edges.", "The remaining notes are on the crystal's structure and ground state.", "The crystal's relaxation moved far from the starting structure.", "Its volume ends 6% smaller than in the measured structure from which it began. The calculation leaves out thermal and zero-point expansion."]}, "run_times": {"this_property": ["The learned potential PET-OMat, first guess at the structure, which DFT may not use (64 atoms): 29 s on 4 vCPUs (Intel Xeon).", "The learned potential PET-OMat, screening and relaxations of candidate slabs, 5 runs: from 8 s (at most 128 atoms) to 23 min (at most 200 atoms, 8 faces) on 16 vCPUs (Intel Xeon), summing to 43 min.", "r²SCAN+rVV10 relaxation in a fixed cell, 8 runs (cell with vacuum): from 52 s (128 atoms, 8 k-points, 9 steps) to 4.5 min (192 atoms, 8 k-points, 12 steps) on 16 vCPUs, summing to 17 min.", "r²SCAN+rVV10 single point, 15 runs: from 12 s (64 atoms, 30 k-points) to 4.1 min (320 atoms, 4 k-points, cell with vacuum) on 16 vCPUs, summing to 13 min.", "r²SCAN+rVV10 single point with band energies, 6 runs: from 7 s (64 atoms, 12 k-points, bands at 1 k-point) to 2.9 min (320 atoms, 4 k-points, bands at 12 k-points, cell with vacuum) on 16 vCPUs, summing to 7.7 min.", "HSE06 single point with band energies (64 atoms, 10 k-points, bands at 2 k-points): 26 s on 32 vCPUs (AMD EPYC).", "HSE06 single point, 4 runs (cell with vacuum): from 38 s (128 atoms, 3 k-points) to 7.3 min (192 atoms, 2 k-points) on 16 vCPUs, summing to 10 min.", "Together these used 24 vCPU-hours.", "These runs were for 4 cuts of its faces together."]}}